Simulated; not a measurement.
{"formula": "Li2GeV2SiO10", "space_group": "Pm", "property": "band gap", "method": {"name": "HSE06, without phonons or spin–orbit coupling, but for the values that name the coupling", "program": "dft", "known_error": "In our tests on 25 oxides of early transition metals to which it gave 2 to 4 eV, HSE06 missed the measured gap, mostly an edge of absorption, by 0.4 eV on average, and was usually too wide."}, "notes": ["Coordinates of k are in the reciprocal axes of the conventional cell."], "caution": "The crystal's structure or ground state is in some doubt; see the notes after the results.", "values": {"band_gap_eV": 3.68, "gap_type": "indirect", "valence_top_at": "Γ", "conduction_bottom_at": "zone-boundary point k = (0, 0.5, 0.5)", "least_direct_gap_eV": 3.98, "least_direct_gap_at": "Γ", "band_gap_with_spin_orbit_eV": 3.68}, "structure": {"cell": {"a": 4.655, "b": 6.237, "c": 6.427, "beta": 94.14}, "sites": [["Li", "2c", 0, 0.2583, 0], ["Ge", "1a", 0.4834, 0, 0.7447], ["V", "1a", 0.6084, 0, 0.2417], ["V", "1b", 0.3941, 0.5, 0.7382], ["Si", "1b", 0.5184, 0.5, 0.2379], ["O", "1a", 0.2666, 0, 0.1927], ["O", "1a", 0.6658, 0, 0.5175], ["O", "1a", 0.7443, 0, 0.9526], ["O", "1b", 0.2722, 0.5, 0.0467], ["O", "1b", 0.3705, 0.5, 0.461], ["O", "1b", 0.7341, 0.5, 0.7995], ["O", "2c", 0.2585, 0.2247, 0.757], ["O", "2c", 0.7207, 0.2866, 0.225]], "relaxed_in": "r²SCAN", "starting_structure": "a calculated one from the Alexandria database"}, "ground_state": {"method": "r²SCAN", "program": "dft", "energy_above_hull_meV_per_atom": 51, "band_gap_eV": 2.37, "magnetic_order": "none"}, "notes_on_the_results": {"notes": ["Spin–orbit coupling doesn't change the gap in r²SCAN on this structure, and so is taken not to change HSE06's.", "The remaining notes are on the crystal's structure and ground state.", "Learned potentials relaxed some other structures of this formula and put them higher, and DFT didn't calculate them, so one may still be lower."]}, "run_times": {"this_property": ["HSE06 single point with band energies (16 atoms, 54 k-points, bands at 6 k-points): 27 s on 16 vCPUs (Intel Xeon).", "r²SCAN+SOC single point with band energies (16 atoms, 48 k-points, with a search for the band edges over many further k-points): 57 s on 16 vCPUs (Intel Xeon).", "Together these used 22 vCPU-minutes.", "Of these, the runs added for a study of the band edges with spin–orbit coupling (methods run: r²SCAN+SOC) used 15 vCPU-minutes.", "A calculation may also rest on runs that weren't added for it."]}}